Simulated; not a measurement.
{"formula": "TlCuFeF6", "space_group": "C2", "property": "orbital make-up of the electronic states", "method": {"name": "r²SCAN+U (U = 3 eV on Cu and 2.5 eV on Fe), with Löwdin's projections of the states", "program": "our DFT code", "known_error": "In our tests on eleven compounds of Cr to Ni, VASP's U, which acts on other orbitals than our DFT code's, gave the d states 1 to 9 points more of the valence edge, in one made the lowest empty state another band's, and moved the d states' centre up by up to 0.4 eV and the anion's p down by up to 0.6 in the five where those were compared, while another choice of orbitals often changes a share by 10 to 60% of itself."}, "notes": ["Our DFT code projects the states on free atoms' orbitals, made orthogonal by Löwdin's method, and our own script averages over energy, so counts and shares are approximate.", "A shell's centre is the mean energy of the middle 80% of its filled states, over all its element's atoms, and its marks are the means around their 10% and 90% points. Its count includes its share of the bonds, so a formally empty shell has one too.", "What a shell has below the lowest energy that is counted, as in the 2s bands of N, O and F, is left out, so its count can be short.", "Energies are from the valence-band top, and states are counted down to −12 eV, or −17 for Tl 6s. A shell may have gaps between its marks, so its centre is a mean and needn't be a level. Weight in a distant band can pull a mark far out, and the centre too.", "The U lowers the filled states of the shell that it acts on and raises the empty ones, so these figures depend on its size.", "The shares of the highest filled and the lowest empty state are means over any states that are degenerate with them. Those within 0.3 eV can differ, since a flatter band nearby can outweigh that state.", "The rest of the states lies in shells that aren't named, such as most elements' outer s, or in no orbital, as between the atoms. Most metals' empty p shells aren't projected on, so their neighbours' counts and shares take in part of that weight.", "These states are calculated without spin–orbit coupling, which would split Tl 6p.", "The remaining notes are on the crystal's structure and ground state.", "In our tests on five chlorides and bromides, the gap in r²SCAN with a U was up to 1.5 eV too narrow. We have tested no fluoride, whose gap may be several eV too narrow.", "r²SCAN+U can choose the wrong magnetic order, or give one to a crystal that really has none.", "Where Cu is beyond divalent, the gap and the moments can be false: r²SCAN with a U gave both to LaCuO₃, whose films are paramagnetic metals (Wang et al., arXiv:2504.07369, 2025)."], "caution": "The crystal's structure or ground state is in some doubt; see the notes after the results.", "values": {"filled_shells": {"Tl 6s": {"electrons_per_atom": 1.9, "centre_eV": -1.41, "lower_mark_eV": -4.3, "upper_mark_eV": -0.2}, "Tl 6p": {"electrons_per_atom": 0.3, "centre_eV": -3.14, "lower_mark_eV": -5.2, "upper_mark_eV": -1.3}, "Cu 3d": {"electrons_per_atom": 9.1, "centre_eV": -3.08, "lower_mark_eV": -5.5, "upper_mark_eV": -1.1}, "Fe 3d": {"electrons_per_atom": 5.5, "centre_eV": -5.93, "lower_mark_eV": -7.0, "upper_mark_eV": -2.1}, "F 2p": {"electrons_per_atom": 5.7, "centre_eV": -3.19, "lower_mark_eV": -5.2, "upper_mark_eV": -1.5}}, "shares_within_0.3_eV_of_the_valence_band_top_percent": {"Tl 6s": 46, "F 2p": 39, "Cu 3d": 10, "Fe 3d": 3, "the rest": 1}, "shares_within_0.3_eV_of_the_conduction_band_bottom_percent": {"Cu 3d": 47, "Fe 3d": 37, "F 2p": 13, "the rest": 2}, "shares_of_the_highest_filled_state_percent": {"Tl 6s": 48, "F 2p": 42, "Cu 3d": 6, "Fe 3d": 3, "the rest": 1}, "shares_of_the_lowest_empty_state_percent": {"Cu 3d": 79, "F 2p": 17, "Fe 3d": 1, "Tl 6p": 1, "the rest": 2}}, "structure": {"cell": {"a": 5.477, "b": 9.012, "c": 5.996, "beta": 91.83}, "sites": [["Tl", "2a", 0, 0, 0], ["Cu", "2b", 0, 0.3275, 0.5], ["Fe", "2b", 0, 0.6648, 0.5], ["F", "4c", 0.1179, 0.4919, 0.6789], ["F", "4c", 0.1616, 0.7965, 0.7021], ["F", "4c", 0.1935, 0.1808, 0.6622]], "relaxed_in": "r²SCAN+U (U = 3 eV on Cu and 2.5 eV on Fe)", "starting_structure": "a calculated one from the Alexandria database"}, "ground_state": {"method": "r²SCAN+U", "program": "our DFT code", "energy_above_hull_meV_per_atom": 35, "magnetic_order": "antiferromagnetic", "kind_of_order_is_decided_in_this_method": false}, "notes_on_the_results": {"notes": ["The remaining notes are on the crystal's structure and ground state.", "The magnetic order is undecided, since the lowest states are too close to rank with confidence.", "The gap depends on the order: in r²SCAN+U and on the same k-points, another state, with a net moment of 4.0 μB per formula unit, has a gap that is 0.07 eV narrower.", "The electrons with a U may settle in several states, and this is the lowest that a search found in this cell."]}, "run_times": {"this_property": ["Our DFT code, r²SCAN+U single point with density of states (18 atoms, 108 k-points, 720-point k-mesh for the density of states, spin-polarised): 97 s on 16 vCPUs (Intel Xeon)."]}}